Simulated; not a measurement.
{"formula": "RbK3Tl4Cl8", "space_group": "R-3m", "property": "relaxed structure and formation energy", "method": {"name": "r²SCAN+rVV10", "program": "our DFT code"}, "notes": ["A learned potential took the relaxation's first steps, and DFT finished it. No distortion of lower symmetry was looked for, except any that an order of spins or orbitals brings, so the crystal may be unstable against one.", "The values with spin–orbit coupling rest on a further run, with no atom moved. All the others leave it out. In our tests on six compounds, our DFT code and VASP differed by 0.01 eV per atom on average in the coupling's effect on the formation energy.", "The hull is built from a list of measured and predicted phases of these elements, in the same method. Most of those were relaxed by a learned potential and then loosely by DFT, which in a few left the potential's cell as it was.", "Without spin–orbit coupling, which lowers free atoms of Tl, Pb, Bi and Po, the cohesive energy is too high.", "A label such as Tl1 counts that element's sites, in the structure's order.", "The formation energy is relative to bcc Rb, bcc K, hcp Tl and Cl₂ molecules.", "Our list of phases has no other structure of this formula, so none was compared.", "Without spin–orbit coupling, the gap in r²SCAN+rVV10 of a halide of Tl or Pb is typically about 10% too narrow.", "With spin–orbit coupling a gap in r²SCAN+rVV10 is usually too narrow, so it needn't be nearer the real one than the gap without."], "caution": "Some of these results are doubtful; see the notes after them.", "structure": {"cell": {"a": 8.935, "c": 22.15}, "sites": [["Rb", "3a", 0, 0, 0], ["K", "9e", 0.5, 0, 0], ["Tl", "3b", 0, 0, 0.5], ["Tl", "9d", 0.5, 0, 0.5], ["Cl", "6c", 0, 0, 0.2534], ["Cl", "18h", 0.1636, 0.8364, 0.5853]], "relaxed_in": "r²SCAN+rVV10", "before_relaxation": {"source": "a calculated one from the Alexandria database", "space_group": "R-3m", "cell": {"a": 9.169, "c": 22.458}, "sites": [["Rb", "3a", 0, 0, 0], ["K", "9e", 0.5, 0, 0], ["Tl", "3b", 0, 0, 0.5], ["Tl", "9d", 0.5, 0, 0.5], ["Cl", "6c", 0, 0, 0.2532], ["Cl", "18h", 0.1623, 0.8377, 0.5847]]}}, "values": {"formation_energy_eV_per_atom": -1.726, "energy_above_hull_meV_per_atom": 24, "cohesive_energy_eV_per_atom": 3.2, "band_gap_eV": 3.86, "density_g_per_cm3": 4.24, "volume_Å3_per_atom": 31.91, "magnetic_order": "none", "formation_energy_with_spin_orbit_eV_per_atom": -1.682, "band_gap_with_spin_orbit_eV": 3.67, "dimensions_of_bonding": 3, "is_polar": false, "nearest_neighbours_Å": {"K–Cl": 3.13, "Tl–Cl": 3.16, "Rb–Cl": 3.19}, "neighbours": {"Rb": "6 Cl at 3.19 Å [RbCl₆ octahedron]", "K": "6 Cl at 3.13 Å [KCl₆ octahedron]", "Tl1": "6 Cl at 3.16 Å [TlCl₆ octahedron]", "Tl2": "6 Cl at 3.22 Å [TlCl₆ octahedron]", "Cl1": "3 K at 3.13 Å and 3 Tl at 3.22 Å", "Cl2": "2 K at 3.13 Å, 3 Tl (1 at 3.16 and 2 at 3.22 Å) and 1 Rb at 3.19 Å"}, "lowest_mixture_of_other_formulas": [{"formula": "TlCl", "space_group": "Pm-3m", "share_of_atoms": 0.5, "formation_energy_eV_per_atom": -1.214, "structure_is_from": "the Materials Project"}, {"formula": "KCl", "space_group": "Fm-3m", "share_of_atoms": 0.375, "formation_energy_eV_per_atom": -2.288, "structure_is_from": "the Materials Project"}, {"formula": "RbCl", "space_group": "Pm-3m", "share_of_atoms": 0.125, "formation_energy_eV_per_atom": -2.282, "structure_is_from": "the Materials Project"}], "energy_above_that_mixture_meV_per_atom": 24}, "notes_on_the_results": {"notes": ["Through its 6 Cl, each Tl shares edges with 6 Tl. That count leaves out Rb and K.", "The RbCl in the mixture lies 5 meV per atom below its usual form, which is in space group Fm-3m (COD 9009736).", "No moments survive from a start with parallel spins.", "Whether the band gap is direct is left open, since the calculated cell is nearly 4 copies of a smaller one, whose bands it folds together."], "on_the_method": {"known_error": "On compounds with a large volume per atom in our tests, it missed measured formation enthalpies by 0.06 eV per atom and volumes by 1.7% on average. Its competing phases and elements may have used any of our builds. Put on one zero, their energies agreed within 0.13 meV per atom in nine of ten, but about one magnetic run in fifty ended in another state."}}, "run_times": {"relaxation_and_ground_state": ["The learned potential PET-MAD, first guess at the structure, which DFT may not use (16 atoms): 9 s on 4 vCPUs (AMD EPYC).", "Our DFT code, r²SCAN+rVV10 single point, 2 runs (16 atoms, 16 k-points): 18 s and 19 s (spin-polarised) on 4 vCPUs (Intel Xeon).", "Our DFT code, r²SCAN+rVV10 relaxation (16 atoms, 16 k-points, 6 steps): 29 s on 4 vCPUs (Intel Xeon).", "Our DFT code, r²SCAN+rVV10 relaxation (16 atoms, 108 k-points, 2 steps): 10 s on 16 vCPUs (Intel Xeon).", "Our DFT code, r²SCAN+rVV10 single point with band energies (16 atoms, 25 k-points, bands at 37 k-points): 17 s on 16 vCPUs (Intel Xeon).", "Our DFT code, r²SCAN+rVV10 single point with band energies, 2 runs (16 atoms, 25 k-points): 21 s (bands at 12 k-points) and 22 s (bands at 11 k-points) on 4 vCPUs (Intel Xeon).", "Our DFT code, r²SCAN+rVV10+SOC single point with band energies, 2 runs (16 atoms, 16 k-points): 14 s (bands at 8 k-points) and 19 s (with a search for the band edges over many further k-points) on 16 vCPUs (Intel Xeon).", "Together these used 24 vCPU-minutes."]}}